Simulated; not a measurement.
{"formula": "CaAgAs", "space_group": "P-62m", "property": "surface energy and work function", "of": {"face": "(1 1 -2 0)", "terminations": ["Ag, with 2 Ag at 0.90 Å beneath it as cut", "2 Ca, with Ca at 0.86 Å beneath it as cut"]}, "method": {"name": "r²SCAN on a slab", "program": "dft", "known_error": "In our r²SCAN tests, work functions were 0.2 eV too low on average and up to 0.7 (37 faces of 16 crystals), and five elements' mean surface energies within 21% of measurement; compounds' are untested."}, "notes": ["The surface stress is rough: in our test on one face of a metal, it went from 0.8 to 1.9 N/m with the mesh and the thickness.", "The cut breaks 22.5 Ca–Ag (3.24 to 3.36 Å), 9.4 Ca–As (2.98 to 3.05 Å), 7.5 Ag–As (2.75 to 2.80 Å) and 3.7 Ag–Ag (3.12 Å) bonds per nm², for the two new faces together.", "The slab's two sides differ, so its energy and stress are their means, and any pair of numbers is in the order of the terminations.", "The slab is bare and stoichiometric. A learned potential (PET-OMat) chose its cut and starting positions, from which r²SCAN relaxed it, with its middle held. A reconstruction may have been missed, and no other thickness was tried."], "caution": "The crystal's structure or ground state is in some doubt; see the notes after the results.", "structure": {"cell": {"a": 7.205, "c": 4.28}, "sites": [["Ca", "3f", 0.413, 0, 0], ["Ag", "3g", 0.7498, 0, 0.5], ["As", "1a", 0, 0, 0], ["As", "2d", "1/3", "2/3", 0.5]], "relaxed_in": "r²SCAN", "starting_structure": "a measured one from the Crystallography Open Database", "slab": {"atoms": 27, "thickness_A": 10.8, "surface_cell": {"a": 4.28, "b": 12.48, "gamma": 90.0}}}, "values": {"mean_surface_energy_J_per_m2": 1.04, "work_function_eV": [4.11, 2.19], "mean_tensile_surface_stress_averaged_over_directions_N_per_m": 0.3, "outer_atoms_move_out_from_slab_middle_A": [{"Ag": -0.38}, {"Ca": -0.15}]}, "ground_state": {"method": "r²SCAN", "program": "dft", "energy_above_hull_meV_per_atom": 0, "magnetic_order": "none"}, "notes_on_the_results": {"notes": ["Another cut of this face gives 1.01 J/m², as the mean of its two sides.", "The remaining notes are on the crystal's structure and ground state.", "The ground state's bands, in r²SCAN, touch or overlap only slightly, and that functional can close a real gap."]}, "run_times": {"this_property": ["The learned potential PET-OMat, first guess at the structure, which DFT may not use (9 atoms): 7 s on 4 vCPUs (AMD EPYC).", "The learned potential PET-OMat, screening and relaxations of candidate slabs, 3 runs (at most 128 atoms): from 45 s (1 face) to 2.2 min (11 faces) on 16 vCPUs (Intel Xeon), summing to 3.7 min.", "r²SCAN relaxation in a fixed cell, 5 runs (cell with vacuum): from 44 s (27 atoms, 45 k-points, 4 steps) to 2.0 min (54 atoms, 25 k-points, 4 steps) on 16 vCPUs (AMD EPYC), summing to 6.0 min.", "r²SCAN single point, 7 runs: from 59 s (18 atoms, 630 k-points) to 3.3 min (54 atoms, 56 k-points, cell with vacuum) on 16 vCPUs (AMD EPYC), summing to 11 min.", "r²SCAN single point, 3 runs (9 atoms): from 1.8 min (1,170 k-points) to 1.9 min (1,176 k-points) on 4 vCPUs (AMD EPYC), summing to 5.6 min.", "r²SCAN single point with band energies, 2 runs (cell with vacuum): 98 s (27 atoms, 104 k-points, bands at 26 k-points) and 1.8 min (36 atoms, 49 k-points, bands at 13 k-points) on 16 vCPUs (AMD EPYC).", "Together these used 6.8 vCPU-hours.", "These runs were for 5 cuts of its faces together."]}}